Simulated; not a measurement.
{"material": "amorphous Zr₈₃Ga₁₇ oxide", "family": "optical oxide films and glasses", "design": {"base": "Zr", "second": "Ga", "second_percent": 17, "third": null, "third_percent": 0, "fourth": null, "fourth_percent": 0}, "nominal_atomic_percent": {"Ga": 5.83, "O": 65.69, "Zr": 28.47}, "method": "One cell of this glass, which learned potentials quenched from the melt and DFT then relaxed. One cell's values scatter about the glass's. Springs kept the hot anions from pairing. So fast a quench leaves more disorder than a real glass has, and the composition may really crystallise or unmix. VASP then calculated the cells in r²SCAN+rVV10 at one k-point, without spin. A cell counts as relaxed if no force is over 0.15 eV/Å. A learned potential proposes how the ions follow a strain or a field, and directions in which it slides are pinned. That can leave one cell's modulus a fifth too high. The moduli are Voigt's averages, an upper bound. Neighbours are counted within 1.32 times the cation's usual distance to its three nearest anions, and their means are over the cations. The mean bond length averages each kind of bond's median. The formation energy is from the elements' crystals and molecules, whose runs had their own cutoff and k-meshes, with no correction. The electrons' responses are plain r²SCAN's. The spectrum is of independent electrons on a finer mesh, with the empty bands raised by HSE06's shift. Tauc's line is fitted where α is 30,000 to 200,000 per cm, and no gap is given where it ends well below the cells' lowest transitions. The index is at 633 nm, from ε∞ in a finite field, with that spectrum's dispersion.", "check_against_measurements": {"summary": "Against measurements on dense films and bulk glasses of oxides and oxynitrides, this method's mean error, and its root-mean-square error in a change, were: density 1% low and 5% (45 cases); Young's modulus 18% low and 21% (29 cases); index 1% high and 3% (34 cases); dielectric constant κ 3% low and 37% (76 cases); Tauc gap 13% low and 23% (31 cases, and 1 with no value). Over amorphous materials of all sorts, they were 1% high and 2% for 50 bond lengths, and 1% high and 13% for 53 coordination numbers. No formation energy or thermal conductivity was compared.", "properties": {"density": {"bar": "met", "least_change_taken_as_resolved": "12%"}, "Young's modulus": {"bar": "missed, with an error in a change of 21% (23% among films), against a bar of 11% and 64% for predicting no change", "least_change_taken_as_resolved": "26%"}, "refractive index": {"bar": "missed, with an error in a change of 4.1% among films, against a bar of 3.5% and 19% for predicting no change", "least_change_taken_as_resolved": "7%"}, "dielectric constant κ": {"bar": "missed, with an error in a change of 37% (45% among films), against a bar of 15% and 90% for predicting no change", "least_change_taken_as_resolved": "57%"}, "Tauc gap": {"bar": "missed, with an error in a change of 23%, against a bar of 9% and 39% for predicting no change", "least_change_taken_as_resolved": "26%"}, "mean bond length": {"bar": "missed, with an error in a change of 2.7% among films, against a bar of 2% and 22% for predicting no change", "least_change_taken_as_resolved": "4%"}, "mean coordination number": {"bar": "missed, with an error in a change of 13% (15% among films), against a bar of 10% and 69% for predicting no change", "least_change_taken_as_resolved": "17%"}}}, "known_limit": "In the comparison with measurements, five of nine films with much La or Zr had a calculated κ of 1.6 to 1.8 times the measured one, though two of LaLuO₃ had a third too little. So a rise in κ that comes from adding either may not be real.", "atoms_in_the_cell": {"Ga": 6, "O": 67, "Zr": 29}, "density_g_per_cm3": 5.671, "youngs_modulus_gpa": 141.936, "mean_coordination": 6.371, "mean_bond_length_angstrom": 2.115, "formation_energy_ev_per_atom": -3.425, "static_dielectric_constant": 23.225, "refractive_index": 2.186, "tauc_gap_ev": 5.238, "bulk_modulus_gpa": 132.472, "shear_modulus_gpa": 53.705, "electronic_dielectric_constant": 4.619, "hse06_gap_between_levels_at_gamma_ev": 5.234, "failures": [], "structure_from_the_learned_potential": {"cubic_cell_side_angstrom": 10.678, "positions_angstrom": {"Ga": [[3.077, 2.242, 2.426], [7.343, 1.917, 8.179], [3.674, 10.228, 4.429], [10.291, 8.843, 5.712], [3.131, 4.785, 0.482], [8.327, 4.154, 10.131]], "O": [[7.164, 5.447, 9.449], [3.789, 9.155, 0.647], [4.028, 1.354, 7.701], [6.891, 1.567, 4.821], [4.241, 6.043, 8.65], [10.305, 2.254, 0.655], [1.305, 4.317, 1.172], [3.267, 6.313, 6.018], [6.479, 8.167, 5.644], [5.009, 0.016, 5.786], [8.938, 5.014, 5.981], [5.709, 8.45, 9.827], [5.351, 0.854, 2.001], [7.739, 8.759, 0.937], [8.002, 7.886, 8.312], [1.479, 3.084, 8.088], [4.295, 3.754, 9.964], [2.581, 9.654, 2.902], [4.455, 6.099, 3.262], [9.278, 4.516, 1.002], [7.012, 6.274, 1.488], [6.834, 3.0, 9.594], [9.809, 3.896, 8.962], [1.603, 7.199, 2.202], [3.757, 6.525, 0.613], [6.384, 5.572, 6.647], [5.371, 0.479, 9.937], [6.915, 6.088, 4.074], [8.753, 9.712, 6.253], [7.471, 0.632, 0.825], [9.756, 9.595, 9.608], [1.074, 1.034, 9.56], [1.287, 2.181, 2.912], [6.584, 3.165, 1.506], [0.904, 4.945, 6.326], [7.017, 0.153, 7.638], [4.257, 8.502, 7.502], [0.531, 9.437, 7.411], [5.425, 3.835, 4.581], [0.035, 10.164, 4.371], [9.202, 1.32, 2.58], [3.078, 1.484, 0.724], [8.998, 7.547, 4.735], [2.991, 10.05, 8.948], [1.936, 7.207, 8.05], [10.388, 2.833, 4.804], [8.502, 2.558, 6.843], [3.619, 1.393, 3.981], [2.338, 2.215, 5.95], [1.01, 7.779, 4.884], [2.351, 10.303, 5.837], [4.066, 3.727, 1.863], [7.49, 9.912, 3.488], [3.913, 8.337, 4.625], [10.457, 5.189, 3.218], [9.68, 6.784, 10.284], [3.977, 3.988, 7.042], [5.602, 8.471, 2.438], [10.073, 7.183, 6.957], [0.102, 1.221, 6.835], [7.978, 3.559, 3.48], [8.864, 1.312, 9.247], [6.106, 2.895, 7.063], [1.561, 8.304, 10.258], [9.712, 7.681, 2.282], [0.405, 10.181, 1.288], [1.86, 5.073, 9.651]], "Zr": [[9.464, 10.653, 7.906], [3.658, 7.779, 2.335], [9.396, 0.47, 0.448], [7.349, 3.709, 5.44], [2.557, 8.236, 6.375], [3.559, 7.775, 9.558], [7.646, 7.804, 2.899], [4.413, 2.345, 5.823], [7.483, 7.347, 10.162], [5.021, 10.295, 8.097], [10.104, 3.186, 2.561], [2.484, 5.112, 7.667], [1.037, 1.291, 4.719], [7.959, 6.987, 6.55], [0.778, 3.246, 10.012], [2.035, 0.919, 7.716], [6.981, 10.229, 5.375], [0.011, 6.109, 1.313], [0.622, 8.915, 2.856], [2.159, 10.397, 0.182], [5.526, 4.498, 8.412], [5.075, 6.617, 5.153], [0.071, 7.882, 8.913], [5.212, 2.221, 0.324], [10.508, 6.023, 5.014], [5.924, 9.818, 0.868], [6.065, 4.836, 2.634], [7.231, 1.567, 2.784], [10.368, 3.326, 6.876]]}}, "structure_relaxed_by_dft": {"cubic_cell_side_angstrom": 10.659, "positions_angstrom": {"Ga": [[3.099, 2.195, 2.389], [7.343, 1.921, 8.153], [3.687, 10.196, 4.42], [10.293, 8.828, 5.711], [3.111, 4.771, 0.498], [8.317, 4.142, 10.12]], "O": [[7.157, 5.449, 9.44], [3.773, 9.143, 0.662], [4.03, 1.337, 7.688], [6.838, 1.577, 4.808], [4.231, 6.028, 8.663], [10.251, 2.237, 0.642], [1.312, 4.253, 1.205], [3.27, 6.296, 6.035], [6.485, 8.153, 5.573], [5.002, 10.654, 5.772], [8.939, 5.011, 5.957], [5.69, 8.461, 9.811], [5.277, 0.898, 2.007], [7.731, 8.794, 0.935], [7.948, 7.875, 8.288], [1.503, 3.084, 8.106], [4.262, 3.747, 9.936], [2.564, 9.654, 2.892], [4.451, 6.084, 3.254], [9.283, 4.522, 0.999], [6.985, 6.299, 1.482], [6.804, 3.002, 9.569], [9.791, 3.863, 8.935], [1.602, 7.185, 2.225], [3.745, 6.516, 0.628], [6.381, 5.575, 6.644], [5.344, 0.486, 9.913], [6.92, 6.061, 4.069], [8.742, 9.688, 6.247], [7.399, 0.669, 0.823], [9.727, 9.561, 9.589], [1.036, 0.992, 9.536], [1.29, 2.1, 2.861], [6.588, 3.186, 1.487], [0.917, 4.944, 6.332], [7.008, 0.154, 7.608], [4.275, 8.462, 7.486], [0.548, 9.421, 7.407], [5.408, 3.87, 4.591], [0.031, 10.152, 4.366], [9.174, 1.298, 2.565], [3.045, 1.506, 0.655], [9.011, 7.542, 4.701], [2.989, 10.0, 8.932], [1.941, 7.2, 8.05], [10.434, 2.839, 4.773], [8.503, 2.54, 6.794], [3.551, 1.392, 4.007], [2.325, 2.236, 5.973], [1.031, 7.764, 4.884], [2.351, 10.284, 5.828], [4.076, 3.71, 1.862], [7.473, 9.913, 3.469], [3.883, 8.3, 4.608], [10.457, 5.18, 3.193], [9.648, 6.778, 10.258], [3.978, 3.985, 7.04], [5.588, 8.47, 2.439], [10.059, 7.176, 6.937], [0.117, 1.215, 6.816], [7.987, 3.538, 3.475], [8.823, 1.295, 9.237], [6.106, 2.897, 7.051], [1.54, 8.274, 10.272], [9.694, 7.669, 2.243], [0.387, 10.165, 1.293], [1.796, 5.109, 9.68]], "Zr": [[9.458, 10.636, 7.896], [3.642, 7.764, 2.343], [9.339, 0.441, 0.461], [7.343, 3.716, 5.418], [2.563, 8.221, 6.374], [3.558, 7.762, 9.549], [7.632, 7.815, 2.907], [4.404, 2.358, 5.827], [7.483, 7.353, 10.155], [5.027, 10.254, 8.091], [10.121, 3.165, 2.564], [2.481, 5.102, 7.684], [1.099, 1.27, 4.698], [7.957, 6.986, 6.525], [0.773, 3.22, 10.016], [2.037, 0.906, 7.713], [6.979, 10.23, 5.366], [0.032, 6.097, 1.291], [0.603, 8.899, 2.856], [2.132, 10.37, 0.183], [5.532, 4.504, 8.394], [5.07, 6.578, 5.15], [0.081, 7.861, 8.904], [5.208, 2.23, 0.304], [10.515, 6.003, 4.992], [5.886, 9.818, 0.88], [6.053, 4.843, 2.615], [7.214, 1.586, 2.777], [10.382, 3.311, 6.85]]}}, "run_times": ["melt and quench on the learned potential PET-MAD-S 1.6 (with VASP's single points, to correct its pressure), 6 runs (99 to 102 atoms): 6,680 to 15,645 s each on 4 vCPUs (AMD EPYC).", "r²SCAN+rVV10 relaxation in VASP, 6 runs (99 to 102 atoms): 601 to 1,948 s each on 16 vCPUs (AMD EPYC, Intel Xeon).", "r²SCAN response to a field in VASP, 4 runs (99 to 102 atoms): 1,029 to 4,419 s each on 16 vCPUs (AMD EPYC, Intel Xeon).", "r²SCAN+rVV10 force constants in VASP, 4 runs (99 to 102 atoms): 896 to 1,665 s each on 16 vCPUs (AMD EPYC, Intel Xeon).", "r²SCAN+rVV10 elastic constants in VASP, 6 runs (99 to 102 atoms): 1,460 to 1,878 s each on 16 vCPUs (AMD EPYC, Intel Xeon).", "HSE06 levels in VASP, 4 runs (99 to 102 atoms): 299 to 469 s each on 16 vCPUs (AMD EPYC).", "r²SCAN optical spectrum in VASP, 4 runs (99 to 102 atoms): 683 to 1,044 s each on 16 vCPUs (AMD EPYC, Intel Xeon)."]}